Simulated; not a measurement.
{"formula": "Li2PuPN", "space_group": "I4/mcm", "property": "altermagnetism and spin splitting", "method": {"name": "r²SCAN", "program": "dft", "known_error": "Its classing of a given order agreed with a second analysis for all 137 antiferromagnets in our tests, so it is as sure as the calculated order and structure."}, "notes": ["These values belong to the calculated collinear order, which may well not be the real one, and another order would have others.", "In the calculated order, spins are opposed in half of the Pu–Pu pairs at 4.12 Å and in all at 4.38 Å. The real crystal's pattern can be another.", "The values leave out spin–orbit coupling.", "The remaining notes are on the crystal's structure and ground state.", "A partly filled 5f shell has several states in r²SCAN, and a calculation can end in one that is up to 0.1 eV per atom above the lowest, with another gap and another ranking of the magnetic orders.", "The moments on plutonium are the spins alone, without the orbital moment, which opposes the spin and is usually as large or larger. The real moments on plutonium, and their order, may be quite different, or they may vanish.", "r²SCAN puts the filled 5f levels of plutonium too high and the empty ones too low, so the real gap may be much wider than r²SCAN's.", "The ground state's two gaps alone don't show whether spin–orbit coupling has inverted the bands.", "With spin–orbit coupling a gap in r²SCAN is usually too narrow, unless the bands are inverted, so it needn't be nearer the real one than the gap without.", "r²SCAN can choose the wrong magnetic order, or give one to a crystal that really has none."], "caution": "The crystal's structure or ground state is in some doubt; see the notes after the results.", "values": {"is_altermagnet": false, "largest_spin_moment_within_a_sphere_μB": 3.73}, "structure": {"cell": {"a": 5.826, "c": 8.768}, "sites": [["Li", "8h", 0.167, 0.667, 0], ["Pu", "4a", 0, 0, 0.25], ["P", "4b", 0, 0.5, 0.25], ["N", "4c", 0, 0, 0]], "relaxed_in": "r²SCAN", "starting_structure": "a calculated one from the Alexandria database"}, "ground_state": {"method": "r²SCAN", "program": "dft", "energy_above_hull_meV_per_atom": 43, "magnetic_order": "antiferromagnetic"}, "notes_on_the_results": {"notes": ["It isn't an altermagnet, since a translation takes one spin's atoms to the other's, which makes the two spins' bands the same at every k-point. None of the orders that were searched is one.", "The remaining notes are on the crystal's structure and ground state.", "In its magnetic order, a distortion strains the crystal by up to 0.7% and shifts atoms by up to 0.01 Å, which is averaged out in the structure that is given."]}}